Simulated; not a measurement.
{"formula": "CuIn2PuO8", "space_group": "P-1", "property": "magnetic ground state among collinear orders", "method": {"name": "r²SCAN+U (U = 3 eV on Cu)", "program": "dft", "known_error": "It can choose the wrong order, or give one to a crystal that really has none, and on three antiferromagnets of divalent Cu in our tests, r²SCAN with a U made the strongest coupling 1.3 to 1.9 times the measured one."}, "notes": ["The moments are spins alone, and a site's is that within a sphere whose radius is about 0.4 of its atom's shortest bond.", "A label such as O1 counts that element's sites, in the structure's order.", "The values with spin–orbit coupling rest on a further run, with no atom moved and the spins started along c. All the others leave it out. A small change in an actinide's spin doesn't show that the coupling matters little.", "A partly filled 5f shell has several states in r²SCAN, and a calculation can end in one that is up to 0.1 eV per atom above the lowest, with another gap and another ranking of the magnetic orders.", "The moments on plutonium are the spins alone, without the orbital moment, which opposes the spin and is usually as large or larger. The real moments on plutonium, and their order, may be quite different, or they may vanish.", "r²SCAN puts the filled 5f levels of plutonium too high and the empty ones too low, so the real gap may be much wider than r²SCAN's, as it was by 1.5 to 2 eV in our tests of three dioxides."], "caution": "Some of these results are doubtful; see the notes after them.", "structure": {"cell": {"a": 4.812, "b": 4.846, "c": 6.618, "alpha": 84.51, "beta": 84.18, "gamma": 85.11}, "sites": [["Cu", "1a", 0, 0, 0], ["In", "2i", 0.4611, 0.4613, 0.769], ["Pu", "1b", 0, 0, 0.5], ["O", "2i", 0.1691, 0.1553, 0.7602], ["O", "2i", 0.2194, 0.1991, 0.3073], ["O", "2i", 0.2812, 0.7067, 0.0024], ["O", "2i", 0.2956, 0.6851, 0.501]], "relaxed_in": "r²SCAN+U (U = 3 eV on Cu)", "starting_structure": "a calculated one from the Alexandria database"}, "values": {"magnetic_order": "antiferromagnetic", "kind_of_order_is_decided_in_this_method": true, "net_moment_μB_per_formula_unit": 0.0, "site_moments_μB": {"Pu": [1.02, -1.02], "O1": [0.04, -0.04], "O2": [0.05, -0.05], "O4": [0.05, -0.05]}, "with_spin_orbit": {"sizes_of_spin_moments_μB": {"Pu": 0.94}}, "without_it_on_the_same_k_points": {"sizes_of_spin_moments_μB": {"Pu": 1.02}}, "list_of_orders": [{"order": "the ground state's order (spins opposed in none of the Pu–Pu pairs at 4.81 Å, all at 4.85 Å and none at 6.62 Å)", "energy_meV_per_magnetic_atom": -3.0}, {"order": "spins opposed in all of the Pu–Pu pairs at 4.81 Å, none at 4.85 Å and none at 6.62 Å", "energy_meV_per_magnetic_atom": -2.9}, {"order": "spins opposed in none of the Pu–Pu pairs at 4.81 Å, all at 4.85 Å and all at 6.62 Å", "energy_meV_per_magnetic_atom": -2.7}, {"order": "spins opposed in all of the Pu–Pu pairs at 4.81 Å, none at 4.85 Å and all at 6.62 Å", "energy_meV_per_magnetic_atom": -2.6}, {"order": "parallel spins", "energy_meV_per_magnetic_atom": 0}]}, "ground_state": {"method": "r²SCAN+U", "program": "dft", "energy_above_hull_meV_per_atom": 104}, "notes_on_the_results": {"notes": ["By their coarse meshes of k-points, the list's energies can be several meV off.", "Spins are parallel out to 4.81 Å, and opposed in all of the Pu–Pu pairs at 4.85 Å and in all at 6.53 Å. The spins form alternating (010) layers, 4.8 Å apart.", "This is the lowest state found from nine collinear starts. The list's distances and energies, per Pu, are from rougher runs with fewer k-points, on the structure relaxed from parallel spins. With the full k-points, and relaxed only where that promised a gain, this state lies 3.0 meV per Pu below parallel spins. Relaxing this order promised next to no gain, so its structure is the one to which the parallel start relaxed. The list leaves out further states, from 0.0 up."]}}